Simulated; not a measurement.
{"formula": "AgHfVO5", "space_group": "C2/c", "property": "Seebeck coefficient against doping and temperature", "of": {"carriers": "holes"}, "method": {"name": "Boltzmann equation at a constant relaxation time, on HSE06's bands with spin–orbit coupling, as our own script fitted them to its levels and r²SCAN's", "program": "The DFT code and BoltzTraP2 26.3.1", "known_error": "In our only tests with gaps over 1 eV in r²SCAN, on three oxides and TiCoSb, whose gaps reach 2.2 eV, it fell short of all 14 measured coefficients, typically by a third."}, "notes": ["BoltzTraP2 interpolated the bands from 179 k-points that symmetry leaves distinct, and misses further points near the edges by about 1 meV.", "Each mass is that of one parabolic band with as many holes and the same conductivity or Seebeck coefficient.", "The values without an axis are for grains of all orientations side by side. In so low a symmetry the axes are the conductivity's principal ones, which are found anew at each doping and temperature.", "While one sign of carrier conducts, the coefficient depends on how the relaxation time changes with energy, and not on its length. The second set of values has scattering in proportion to the density of states, which in doped crystals missed measurements by more, nearly always falling short, and sometimes had the wrong sign.", "Doping only moves the Fermi level in the static crystal's bands, which is crude at 10²¹ per cm³. Phonon drag and polarons are left out, and whether the crystal can be so doped or so heated isn't calculated.", "The remaining notes are on the crystal's structure and ground state.", "r²SCAN puts Cu's and Ag's filled d levels too high, so such a compound's gap is typically 0.8 to 1.5 eV too narrow, and can close."], "caution": "Some of these results are doubtful; see the notes after them.", "values": {"net_doping_per_cm3": [1e+18, 1e+19, 1e+20, 1e+21], "seebeck_coefficient_microvolt_per_K": {"300 K": [754, 556, 358, 160], "600 K": [798, 600, 401, 200], "900 K": [818, 620, 421, 220]}, "seebeck_coefficient_with_scattering_by_density_of_states_microvolt_per_K": {"300 K": [731, 533, 336, 148], "600 K": [787, 589, 390, 191], "900 K": [810, 612, 414, 213]}, "seebeck_coefficient_by_axis_microvolt_per_K": {"best conducting": {"300 K": [754, 555, 356, 155], "600 K": [792, 594, 395, 194], "900 K": [813, 615, 416, 216]}, "second": {"300 K": [757, 558, 360, 165], "600 K": [802, 603, 405, 204], "900 K": [820, 621, 422, 221]}, "third": {"300 K": [753, 554, 356, 160], "600 K": [803, 604, 406, 206], "900 K": [824, 625, 427, 226]}}, "conductivity_over_relaxation_time_1e18_per_ohm_m_s": {"300 K": [0.0045, 0.045, 0.45, 4.1], "600 K": [0.0032, 0.032, 0.32, 2.9], "900 K": [0.0024, 0.024, 0.23, 2.2]}, "conductivity_over_relaxation_time_by_axis_1e18_per_ohm_m_s": {"best conducting": {"300 K": [0.0057, 0.057, 0.57, 5.2], "600 K": [0.0039, 0.039, 0.39, 3.6], "900 K": [0.0028, 0.028, 0.28, 2.6]}, "second": {"300 K": [0.0044, 0.044, 0.43, 4.0], "600 K": [0.0032, 0.032, 0.32, 3.0], "900 K": [0.0024, 0.024, 0.24, 2.2]}, "third": {"300 K": [0.0034, 0.034, 0.33, 3.0], "600 K": [0.0024, 0.024, 0.24, 2.2], "900 K": [0.0018, 0.018, 0.18, 1.7]}}, "fermi_level_below_the_valence_band_top_eV": {"300 K": [-0.17, -0.12, -0.05, 0.02], "600 K": [-0.4, -0.28, -0.16, -0.03], "900 K": [-0.63, -0.45, -0.27, -0.09]}, "conductivity_mass_in_electron_masses": {"300 K": [6.3, 6.3, 6.3, 6.9], "600 K": [8.8, 8.9, 8.9, 9.6], "900 K": [12, 12, 12, 13]}, "seebeck_mass_in_electron_masses": {"300 K": [7.5, 7.5, 7.5, 6.7], "600 K": [5.3, 5.3, 5.2, 4.8], "900 K": [4.1, 4.1, 4.1, 3.8]}, "highest_power_factor_over_relaxation_time_1e10_W_per_m_K2_s": {"300 K": 11, "600 K": 12, "900 K": 11}, "doping_at_that_power_factor_per_cm3": {"300 K": 7e+20, "600 K": 1e+21, "900 K": 1e+21}, "seebeck_coefficient_at_that_power_factor_microvolt_per_K": {"300 K": 186, "600 K": 200, "900 K": 220}, "gap_of_these_bands_eV": 3.44}, "structure": {"cell": {"a": 7.378, "b": 8.883, "c": 7.685, "beta": 115.1}, "sites": [["Ag", "4e", 0, 0.3214, 0.25], ["Hf", "4a", 0, 0, 0], ["V", "4e", 0, 0.6659, 0.25], ["O", "4e", 0, 0.0713, 0.25], ["O", "8f", 0.0748, 0.2202, 0.6141], ["O", "8f", 0.1947, 0.4461, 0.8965]], "relaxed_in": "r²SCAN", "starting_structure": "a calculated one from the Alexandria database"}, "ground_state": {"method": "r²SCAN", "program": "dft", "energy_above_hull_meV_per_atom": 33, "magnetic_order": "none"}, "notes_on_the_results": {"notes": ["The holes are so heavy that they may hop rather than move in bands, which the calculation assumes.", "The bands are r²SCAN's, corrected by a fit to HSE06's own levels at 38 k-points. Near the edges the fit misses a point that is left out of it by about 4 meV, on average.", "The bands have a gap of 3.44 eV, against a gap of 2.22 eV in r²SCAN with spin–orbit coupling.", "Within 0.3 eV of their top, the valence bands have maxima at the zone-boundary point k = (0.5, 0.5, −0.5) (2 valleys) and at the zone-boundary point k = (0, 0, 0.5) (one valley, 0.10 eV lower). Here k is in the reciprocal axes of the conventional cell. Valleys with a barrier of under 15 meV between them count as one.", "The highest power factor is sought among the dopings of 10¹⁷ to 10²¹ per cm³ that give the coefficient the carriers' own sign, and leave the Fermi level within 0.5 eV of the gap. At 600 and 900 K it is still rising at one of those limits."]}, "run_times": {"this_property": ["r²SCAN+SOC single point with band energies, 5 runs (16 atoms, 45 k-points): from 18 s (bands at 8 k-points) to 51 s (bands at 48 k-points) on 16 vCPUs, summing to 3.1 min.", "Gaussian-process model of a hybrid's correction to the bands, 3 runs: 2 s each on 4 vCPUs (AMD EPYC), summing to 6 s.", "HSE06+SOC single point with band energies, 3 runs (16 atoms, 18 k-points, light settings): from 2.7 min (bands at 9 k-points) to 3.7 min (bands at 12 k-points) on 16 vCPUs (Intel Xeon), summing to 9.6 min.", "BoltzTraP2, band interpolation and Boltzmann transport (16 atoms, 13 bands, 179 irreducible k-points): 6 s on 4 vCPUs (AMD EPYC).", "BoltzTraP2, band interpolation and search for valleys (16 atoms, 13 bands, 179 irreducible k-points): 2 s on 4 vCPUs (AMD EPYC).", "Together these used 3.4 vCPU-hours."]}}